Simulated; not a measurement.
{"formula": "Pd5Se", "space_group": "C2/m", "property": "surface energy and work function", "of": {"face": "(0 0 1)", "terminations": ["Se, with Pd at 0.79 Å beneath it as cut", "Pd, with Pd at 0.55 Å and Pd at 1.49 Å beneath it as cut"]}, "method": {"name": "r²SCAN on a slab", "program": "dft", "known_error": "In our r²SCAN tests, work functions were 0.2 eV too low on average and up to 0.7 (37 faces of 16 crystals), and five elements' mean surface energies within 21% of measurement; compounds' are untested."}, "notes": ["The surface stress is rough: in our test on one face of a metal, it went from 0.8 to 1.9 N/m with the mesh and the thickness.", "The cut breaks 34.7 Pd–Pd (2.71 to 3.19 Å) and 19.8 Pd–Se (2.46 to 2.72 Å) bonds per nm², for the two new faces together.", "The slab's two sides differ, so its energy and stress are their means, and any pair of numbers is in the order of the terminations.", "The slab is bare and stoichiometric. A learned potential (PET-OMat) chose its cut and starting positions, from which r²SCAN relaxed it, with its middle held. A reconstruction may have been missed, and no other thickness was tried."], "values": {"mean_surface_energy_J_per_m2": 1.15, "work_function_eV": [4.88, 4.83], "mean_tensile_surface_stress_averaged_over_directions_N_per_m": 1.7, "outer_atoms_move_out_from_slab_middle_A": [{"Se": -0.35}, {"Pd": -0.2}]}, "structure": {"cell": {"a": 9.22, "b": 4.381, "c": 5.435, "beta": 122.8}, "sites": [["Pd", "2a", 0, 0, 0], ["Pd", "4i", 0.3076, 0, 0.6737], ["Pd", "4i", 0.3586, 0, 0.2065], ["Se", "2c", 0, 0, 0.5]], "relaxed_in": "r²SCAN", "starting_structure": "a calculated one from the Alexandria database", "slab": {"atoms": 18, "thickness_A": 13.7, "surface_cell": {"a": 4.38, "b": 5.1, "gamma": 115.4}}}, "ground_state": {"method": "r²SCAN", "program": "dft", "energy_above_hull_meV_per_atom": 48, "magnetic_order": "none"}, "notes_on_the_results": {"notes": ["Another cut of this face gives 1.07 J/m²."]}, "run_times": {"this_property": ["The learned potential PET-OMat, first guess at the structure, which DFT may not use (6 atoms): 10 s on 4 vCPUs (AMD EPYC).", "The learned potential PET-OMat, screening and relaxations of candidate slabs, 3 runs (at most 112 atoms): from 42 s (1 face) to 7.0 min (15 faces) on 16 vCPUs, summing to 8.7 min.", "r²SCAN relaxation in a fixed cell (42 atoms, 30 k-points, cell with vacuum, 6 steps): 7 s on one H100 GPU.", "r²SCAN relaxation in a fixed cell, 3 runs (cell with vacuum): from 40 s (18 atoms, 81 k-points, 5 steps) to 2.0 min (36 atoms, 40 k-points, 6 steps) on 16 vCPUs (AMD EPYC), summing to 3.4 min.", "r²SCAN single point (42 atoms, 56 k-points, cell with vacuum): 6 s on one H100 GPU.", "r²SCAN single point (6 atoms, 2,408 k-points): 4.0 min on 4 vCPUs (Intel Xeon Platinum 8488C).", "r²SCAN single point, 6 runs: from 24 s (6 atoms, 2,100 k-points) to 90 s (36 atoms, 77 k-points, cell with vacuum) on 16 vCPUs (AMD EPYC), summing to 5.0 min.", "Together these used 4.8 vCPU-hours and 13 s of an H100.", "These runs were for 4 cuts of its faces together."]}}